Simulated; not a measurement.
{"formula": "CuAl", "space_group": "C2/m", "property": "barrier to an atom's migration", "of": {"atom": "Cu", "mechanism": "vacancy", "path": "the easiest"}, "method": {"name": "r²SCAN in a supercell, on paths from nudged elastic bands in the learned potential PET-MAD", "program": "The DFT code, with UPET 0.3.1 and ASE 3.30 for the paths"}, "notes": ["The barrier is the least energy, above the lowest form of one isolated vacancy, at which the hops that were found join into an endless path. The energy to make the vacancy, its binding to other defects, and zero-point motion are left out.", "The supercell has 60 atoms and repeats every 8.5 Å, with the crystal's lattice held. The vacancy is neutral, since the crystal is a metal.", "The potential's own values, the neighbours at the saddle and the size corrections come from structures that the learned potential PET-MAD relaxed and DFT didn't. The potential was trained on r²SCAN.", "Each energy has its own size correction, for the strain between the defect and its periodic copies, which the potential finds in a cell of 300 atoms.", "An element's sites are numbered in the order in which the structure lists them.", "Fixed settings of the search for hops, unless a run says otherwise: BFGS relaxes the defect's forms to 0.015 eV/Å or for 150 steps, whichever comes first. A band starts with 5 to 9 images between its ends, and has springs of 1 eV/Å² and the improved tangent. FIRE moves it to 0.3 eV/Å or for 25 steps, and then, with its top image climbing and looser limits for the others, to 0.04 eV/Å or for 80 steps. A band that passes a resting place is split there. A top image that hasn't settled is then moved on its own, by BFGS. A hop is given up if its ends relax to other places, if over 0.12 eV/Å is left on its top image, or if an atom jumps over 2.2 Å between images. In a larger cell BFGS relaxes each form and saddle to 0.01 eV/Å or for 110 steps, with a saddle kept from moving along its band. Any band still running 120 minutes into the search is stopped, and so is any relaxation at 180 minutes.", "Fixed settings of DFT's correction of a hop: it takes up to 10 quasi-Newton steps, which start from the potential's force constants and move no atom over 0.2 Å. They end once the next is predicted to change the energy by under 0.02 eV, or 0.06 after the last that is allowed, and that change is added. A saddle whose first forces reach 0.15 eV/Å (rms) is also tested by a step off it, if any step is left."], "caution": "Some of these results are doubtful; see the notes after them.", "values": {"barrier_eV": 1.47, "path_crosses_the_crystal": "in the (2 0 −1) plane", "hops_calculated_in_DFT": [{"between": "Cu2 and Cu3", "length_Å": 2.62, "saddle_above_the_lowest_form_eV": 1.47}], "energy_above_the_lowest_form_eV": {"Cu2": 0.0, "Cu3": 0.19}, "neighbours_of_the_moving_atom": {"at_the_limiting_saddle": "4 Al at 2.34 to 2.43 Å and 3 Cu at 2.63 to 2.85 Å", "nearest_other_atom_there": "Al at 3.19 Å", "nearest_Al_there_had_they_not_moved": "1.92 to 2.43 Å", "nearest_Al_when_it_is_on_its_lattice_site": "7 at 2.38 to 2.76 Å"}, "size_correction_in_the_barrier_eV": 0.04, "by_the_learned_potential_alone": {"barrier_eV": 1.38, "energies_along_the_limiting_hop_without_size_correction_eV": [0.0, 0.39, 1.02, 1.34, 1.09, 0.5, 0.13], "limiting_hop_bows_by_Å": 0.4}}, "structure": {"cell": {"a": 11.989, "b": 4.064, "c": 6.859, "beta": 124.98}, "sites": [["Cu", "2a", 0, 0, 0], ["Cu", "4i", 0.1088, 0, 0.4455], ["Cu", "4i", 0.2579, 0, 0.2753], ["Al", "2d", 0, 0.5, 0.5], ["Al", "4i", 0.1557, 0, 0.8499], ["Al", "4i", 0.3773, 0, 0.7591]], "relaxed_in": "r²SCAN", "starting_structure": "a measured one from the Crystallography Open Database"}, "ground_state": {"method": "r²SCAN", "program": "dft", "energy_above_hull_meV_per_atom": 0, "magnetic_order": "none"}, "notes_on_the_results": {"notes": ["As the potential relaxes it, without DFT, the vacancy is lowest at Cu2. It is 0.13 eV higher at Cu3 and 0.22 eV higher at Cu1.", "For the lowest vacancy, the limiting saddle and the other form, DFT's energy is that of a structure which the potential relaxed and DFT didn't, since DFT's forces on it were already small. The path that was followed crosses the crystal along b. With other hops, which only the potential followed here and puts no higher than the limiting one, a path crosses the crystal in the (2 0 −1) plane. Only hops between Cu's own sites were tried, though in an alloy a path through another element's may be lower.", "On the potential's vacancy and saddle, r²SCAN found forces of 0.04 eV/Å (rms), so small that the energy to be gained by relaxing was only estimated.", "No barrier is given for all three directions, since the lowest path that was found between Cu's own sites needs a hop of 4.20 Å, while Al's lie 2.38 Å from them, so that a cycle of jumps through those, which isn't tried, may be lower.", "In the supercell the potential has 1.34 eV for the saddle that limits its own easiest path, and on the same structures, with no atom moved, a second potential, PET-OMat, has 1.16 eV.", "The search follows a limited number of forms and hops, and can miss a lower path. Of 12 candidate hops, 9 were followed to a saddle."]}, "run_times": {"this_property": ["The learned potential PET-MAD, relaxations and nudged elastic bands for a vacancy's hops (59 atoms, at least 9 paths, minima and saddles relaxed again with 299 atoms): 18 min on 16 vCPUs (AMD EPYC).", "The learned potential PET-MAD, finite-difference Hessian to precondition DFT's steps, 3 runs (59 atoms): 47 to 53 s each on 4 vCPUs (AMD EPYC), summing to 2.5 min.", "r²SCAN single point, 3 runs (59 atoms, 75 k-points): 82 s to 2.1 min each on 16 vCPUs (AMD EPYC), summing to 5.0 min.", "Together these used 6.4 vCPU-hours."]}}